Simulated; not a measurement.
{"formula": "Pd7Ge2Te", "space_group": "I4/mmm", "property": "orbital make-up of the electronic states", "method": {"name": "r²SCAN, with Löwdin's projections of the states", "program": "our DFT code", "known_error": "In our tests on 61 crystals, our DFT code and VASP agreed within 0.05 eV on a centre and 1 point on a share nine times in ten, but another choice of orbitals often changes a share by 10 to 60% of itself, and typically moves a centre by 0.1 eV, or by 0.3 for an early metal's d and 0.7 for a metal's p."}, "notes": ["Our DFT code projects the states on free atoms' orbitals, made orthogonal by Löwdin's method, and our own script averages over energy, so counts and shares are approximate.", "A shell's centre is the mean energy of the middle 80% of its filled states, over all its element's atoms, and its marks are the means around their 10% and 90% points. Its count includes its share of the bonds, so a formally empty shell has one too.", "Energies are from the Fermi level, and states are counted down to −12 eV, or −17 for Ge 4s, Ge 4p, Te 5s and Te 5p. A shell may have gaps between its marks, so its centre is a mean and needn't be a level. Weight in a distant band can pull a mark far out, and the centre too.", "Densities of states are of both spins, and are converged to about 5%, except beside narrow peaks and in dips. Those at the Fermi level are averaged over about 0.1 eV, so beside a steep edge they take in its tail.", "The rest of the states lies in shells that aren't named, such as most elements' outer s, or in no orbital, as between the atoms. Most metals' empty p shells aren't projected on, so their neighbours' counts and shares take in part of that weight.", "These states are calculated without spin–orbit coupling, which would split Te 5p."], "structure": {"cell": {"a": 4.046, "c": 20.213}, "sites": [["Pd", "2a", 0, 0, 0], ["Pd", "4d", 0, 0.5, 0.25], ["Pd", "8g", 0, 0.5, 0.105], ["Ge", "4e", 0, 0, 0.1752], ["Te", "2b", 0, 0, 0.5]], "relaxed_in": "r²SCAN", "starting_structure": "a calculated one from the Alexandria database"}, "values": {"filled_shells": {"Pd 4d": {"electrons_per_atom": 9.3, "centre_eV": -3.17, "lower_mark_eV": -5.3, "upper_mark_eV": -1.5}, "Ge 4s": {"electrons_per_atom": 1.4, "centre_eV": -9.67, "lower_mark_eV": -10.7, "upper_mark_eV": -2.8}, "Ge 4p": {"electrons_per_atom": 2.7, "centre_eV": -4.4, "lower_mark_eV": -6.1, "upper_mark_eV": -1.2}, "Te 5s": {"electrons_per_atom": 1.8, "centre_eV": -12.21, "lower_mark_eV": -13.2, "upper_mark_eV": -4.2}, "Te 5p": {"electrons_per_atom": 4.0, "centre_eV": -4.73, "lower_mark_eV": -6.6, "upper_mark_eV": -0.7}}, "states_at_the_fermi_level_per_eV_per_atom": 0.33, "mean_states_per_eV_per_atom_in_ranges_from_the_fermi_level": {"−1.5 to 0 eV": 0.53, "−0.3 to 0 eV": 0.35, "0 to 0.3 eV": 0.31, "0 to 1.5 eV": 0.39}, "shares_at_the_fermi_level_percent": {"Pd 4d": 45, "Ge 4p": 17, "Te 5p": 16, "Ge 4s": 4, "Te 5s": 3, "the rest": 15}, "states_at_the_fermi_level_per_eV_per_atom_of_its_element": {"Pd 4d": 0.21, "Ge 4s": 0.069, "Ge 4p": 0.28, "Te 5s": 0.1, "Te 5p": 0.54}}, "ground_state": {"method": "r²SCAN", "program": "our DFT code", "energy_above_hull_meV_per_atom": 51, "magnetic_order": "none"}, "notes_on_the_results": {"notes": ["Within 1.5 eV of the Fermi level the density of states, per eV and atom and averaged over about 0.1 eV, is highest (0.98) at −1.40 eV. Within 1.5 eV of the Fermi level it is lowest (0.28) at +0.15 eV."]}, "run_times": {"this_property": ["Our DFT code, r²SCAN single point with density of states (10 atoms, 9×9×9 k-mesh, 17×17×17 k-mesh for the density of states): 30 s on 16 vCPUs (AMD EPYC)."]}}